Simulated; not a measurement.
{"formula": "CrAs", "space_group": "Pnma", "property": "the elastic constants, and the bulk, shear and Young's moduli", "method": {"name": "small strains, starting from the crystal as relaxed in OFR2", "program": "VASP 6.6.1", "run_in": "OFR2", "as_run": ["VASP strained the relaxed crystal, in OFR2."], "in_general": "The cell is strained slightly along each independent direction, its atoms are relaxed, and the elastic constants are read from the stresses, in the ground state's own method and magnetic order. The moduli are Hill's means for a dense polycrystal at 0 K. They say how a perfect crystal gives at first, and nothing of when it yields or breaks. Our DFT code, VASP or ABINIT gives the forces and stresses, and our own scripts fit the constants to them. Outside our DFT code they also relax the atoms, and they correct VASP's stress for its cutoff."}, "notes": ["VASP strained the relaxed crystal, in OFR2."], "structure": {"cell": {"a": 5.521, "b": 3.634, "c": 6.138}, "sites": [["Cr", "4c", 0.0116, 0.25, 0.2085], ["As", "4c", 0.2027, 0.25, 0.5824]], "relaxed_in": "OFR2", "starting_structure": "a measured one from the Crystallography Open Database"}, "values": {"bulk_modulus_in_GPa": null, "shear_modulus_in_GPa": null, "Young's_modulus_in_GPa": null}, "notes_on_the_results": {"notes": ["Stiffness: no result. A strained cell's calculation didn't finish."]}, "run_times": {"this_calculation": ["The learned potential PET-OMat, finite-difference Hessian to precondition DFT's relaxation (8 atoms): 10 s on 4 vCPUs (Intel Xeon).", "VASP, OFR2 relaxation in a fixed cell for the elastic constants, unfinished (8 atoms, 2,508 k-points, spin-polarised): 10 h on 32 vCPUs (AMD EPYC).", "Together these used 320 vCPU-hours."]}}